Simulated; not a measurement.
{"formula": "Mn2Sb3Te", "space_group": "Pm", "property": "orbital make-up of the electronic states", "method": {"name": "r²SCAN, with Löwdin's projections of the states", "program": "our DFT code", "known_error": "In our tests on 61 crystals, our DFT code and VASP agreed within 0.05 eV on a centre and 1 point on a share nine times in ten, but another choice of orbitals often changes a share by 10 to 60% of itself, and typically moves a centre by 0.1 eV, or by 0.3 for an early metal's d and 0.7 for a metal's p."}, "notes": ["Our DFT code projects the states on free atoms' orbitals, made orthogonal by Löwdin's method, and our own script averages over energy, so counts and shares are approximate.", "A shell's centre is the mean energy of the middle 80% of its filled states, over all its element's atoms, and its marks are the means around their 10% and 90% points. Its count includes its share of the bonds, so a formally empty shell has one too.", "Energies are from the Fermi level, and states are counted down to −12 eV, or −17 for Sb 5s, Sb 5p, Te 5s and Te 5p. A shell may have gaps between its marks, so its centre is a mean and needn't be a level. Weight in a distant band can pull a mark far out, and the centre too.", "Densities of states are of both spins, and are converged to about 5%, except beside narrow peaks and in dips. Those at the Fermi level are averaged over about 0.1 eV, so beside a steep edge they take in its tail.", "The rest of the states lies in shells that aren't named, such as most elements' outer s, or in no orbital, as between the atoms. Most metals' empty p shells aren't projected on, so their neighbours' counts and shares take in part of that weight.", "These states are calculated without spin–orbit coupling, which would split Sb 5p and Te 5p.", "The remaining notes are on the crystal's structure and ground state.", "r²SCAN can give a metal moments that are too large, or that the real one lacks, and can choose the wrong order.", "r²SCAN's large moments on Mn made several metals' volumes over 5% too large in our tests."], "caution": "The crystal's structure or ground state is in some doubt; see the notes after the results.", "structure": {"cell": {"a": 5.606, "b": 3.991, "c": 6.818, "beta": 89.47}, "sites": [["Mn", "1a", 0, 0, 0], ["Mn", "1b", 0.4921, 0.5, 0.4935], ["Sb", "1a", 0.1906, 0, 0.6275], ["Sb", "1a", 0.7976, 0, 0.3691], ["Sb", "1b", 0.7086, 0.5, 0.8543], ["Te", "1b", 0.3039, 0.5, 0.1232]], "relaxed_in": "r²SCAN", "starting_structure": "a calculated one from the Open Quantum Materials Database"}, "values": {"filled_shells": {"Mn 3d": {"electrons_per_atom": 5.5, "centre_eV": -3.31, "lower_mark_eV": -4.4, "upper_mark_eV": -1.5}, "Sb 5s": {"electrons_per_atom": 1.8, "centre_eV": -9.31, "lower_mark_eV": -11.0, "upper_mark_eV": -5.2}, "Sb 5p": {"electrons_per_atom": 3.5, "centre_eV": -2.84, "lower_mark_eV": -5.9, "upper_mark_eV": -0.9}, "Te 5s": {"electrons_per_atom": 1.8, "centre_eV": -11.79, "lower_mark_eV": -12.6, "upper_mark_eV": -7.7}, "Te 5p": {"electrons_per_atom": 4.5, "centre_eV": -3.38, "lower_mark_eV": -5.6, "upper_mark_eV": -1.2}}, "states_at_the_fermi_level_per_eV_per_atom": 0.39, "mean_states_per_eV_per_atom_in_ranges_from_the_fermi_level": {"−1.5 to 0 eV": 0.46, "−0.3 to 0 eV": 0.38, "0 to 0.3 eV": 0.33, "0 to 1.5 eV": 0.67}, "shares_at_the_fermi_level_percent": {"Sb 5p": 48, "Mn 3d": 29, "Te 5p": 12, "Sb 5s": 5, "Te 5s": 1, "the rest": 5}, "states_at_the_fermi_level_per_eV_per_atom_of_its_element": {"Mn 3d": 0.34, "Sb 5s": 0.042, "Sb 5p": 0.37, "Te 5s": 0.018, "Te 5p": 0.28}}, "ground_state": {"method": "r²SCAN", "program": "our DFT code", "energy_above_hull_meV_per_atom": 105, "magnetic_order": "antiferromagnetic", "kind_of_order_is_decided_in_this_method": false}, "notes_on_the_results": {"notes": ["Within 1.5 eV of the Fermi level the density of states, per eV and atom and averaged over about 0.1 eV, is highest (1.19) at +1.20 eV. Within 1.5 eV of the Fermi level it is lowest (0.30) at −0.50 eV.", "The remaining notes are on the crystal's structure and ground state.", "The magnetic order is undecided, since the lowest states are too close to rank with confidence."]}, "run_times": {"this_property": ["Our DFT code, r²SCAN single point with density of states (12 atoms, 180 k-points, 1,020-point k-mesh for the density of states, spin-polarised): 2.3 min on 16 vCPUs (AMD EPYC)."]}}